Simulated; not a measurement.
{"formula": "AgCuSnTe3", "space_group": "P2_1/m", "property": "Bader charges", "method": {"name": "r²SCAN+rVV10, with Bader's analysis of the density", "program": "our DFT code", "known_error": "In our tests on over 100 crystals, our DFT code's and VASP's mean charges of an element differed by 0.01 e in the median, and by about 0.3 e at most, in perchlorates, where our DFT code's match a calculation with all the electrons."}, "notes": ["Sites are numbered by element in the order of the structure's list, and are given only where an element's atoms differ by 0.05 e or more.", "A Bader charge is not an oxidation state: in a salt it's usually smaller, and in an alloy it also counts how the atoms share the space.", "Our own script averages the atoms' charges, and gives any maximum of the density on a bond between two like atoms of a non-metal or metalloid to those atoms.", "Electrons between the atoms, as in an electride, count as an atom's unless the density has a maximum there.", "The values leave out spin–orbit coupling."], "structure": {"cell": {"a": 8.3, "b": 4.295, "c": 8.791, "beta": 85.86}, "sites": [["Ag", "2e", 0.1413, 0.25, 0.3345], ["Cu", "2e", 0.5786, 0.25, 0.9912], ["Sn", "2e", 0.6427, 0.25, 0.3208], ["Te", "2e", 0.0969, 0.25, 0.6611], ["Te", "2e", 0.2484, 0.25, 1.0138], ["Te", "2e", 0.6167, 0.25, 0.6632]], "relaxed_in": "r²SCAN+rVV10", "starting_structure": "a calculated one from the Alexandria database"}, "values": {"mean_charges_e": {"Ag": 0.17, "Cu": 0.15, "Sn": 0.69, "Te": -0.33}, "charges_of_unlike_sites_e": {"Te1": -0.31, "Te2": -0.24, "Te3": -0.45}, "mean_basin_volumes_Å3": {"Ag": 20.1, "Cu": 14.1, "Sn": 23.2, "Te": 33.0}}, "ground_state": {"method": "r²SCAN+rVV10", "program": "our DFT code", "energy_above_hull_meV_per_atom": 84, "magnetic_order": "none"}, "run_times": {"this_property": ["Our DFT code, r²SCAN+rVV10 single point with Bader charges (12 atoms, 300 k-points): 21 s on 16 vCPUs (AMD EPYC)."]}}